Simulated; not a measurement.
{"formula": "TlInGe2Br8", "space_group": "P-1", "property": "electric field gradients and quadrupole couplings", "method": {"name": "r²SCAN+rVV10", "program": "dft", "known_error": "In our tests on 74 crystals, 83 quadrupole couplings of various elements lay typically 10% from the measured ones, and within 25% four times in five, though small ones can be far off."}, "notes": ["The gradients are for atoms at rest. Vzz is the tensor's principal value of largest size. A coupling is the size of eQVzz/h, for the isotope's tabulated quadrupole moment Q (Stone, IAEA, INDC(NDS)-0833, 2021). A site's number counts its element's sites in the structure's order.", "Spin–orbit coupling is left out, which can move the gradients at and beside Tl and In. In our tests it moved some heavy elements' by next to nothing, and Bi's in Bi₂Se₃ by over half.", "We haven't compared a gradient at Tl with measurement, so the known error doesn't cover it.", "The remaining notes are on the crystal's structure and ground state.", "Without spin–orbit coupling, the gap in r²SCAN+rVV10 of a halide of Tl or Pb is typically about 10% too narrow."], "caution": "Some of these results are doubtful; see the notes after them.", "values": {"sites": {"Tl": {"Vzz_1e21_V_per_m2": -11.0, "asymmetry": 0.42}, "In": {"Vzz_1e21_V_per_m2": -11.2, "asymmetry": 0.13, "isotope": "115In", "quadrupole_coupling_size_MHz": 210, "highest_NQR_line_MHz": 34.9}, "Ge": {"Vzz_1e21_V_per_m2": -11.5, "asymmetry": 0.26, "isotope": "73Ge", "quadrupole_coupling_size_MHz": 54.6, "highest_NQR_line_MHz": 9.05}, "Br1": {"Vzz_1e21_V_per_m2": 33.9, "asymmetry": 0.38, "Vzz_axis": "at 18° to its shortest bond (to Ge)", "isotope": "79Br", "quadrupole_coupling_size_MHz": 253, "highest_NQR_line_MHz": 130}, "Br2": {"Vzz_1e21_V_per_m2": 35.1, "asymmetry": 0.41, "Vzz_axis": "towards a neighbouring In", "isotope": "79Br", "quadrupole_coupling_size_MHz": 262, "highest_NQR_line_MHz": 135}, "Br3": {"Vzz_1e21_V_per_m2": 32.3, "asymmetry": 0.3, "Vzz_axis": "towards a neighbouring Ge", "isotope": "79Br", "quadrupole_coupling_size_MHz": 241, "highest_NQR_line_MHz": 122}, "Br4": {"Vzz_1e21_V_per_m2": -21.7, "asymmetry": 0.88, "Vzz_axis": "at 87° to its shortest bond (to Ge)", "isotope": "79Br", "quadrupole_coupling_size_MHz": 162, "highest_NQR_line_MHz": 90.6}}}, "structure": {"cell": {"a": 6.231, "b": 7.52, "c": 8.388, "alpha": 91.72, "beta": 103.1, "gamma": 96.96}, "sites": [["Tl", "1a", 0, 0, 0], ["In", "1b", 0, 0, 0.5], ["Ge", "2i", 0.4693, 0.6278, 0.2498], ["Br", "2i", 0.1378, 0.7053, 0.3715], ["Br", "2i", 0.2241, 0.2241, 0.3507], ["Br", "2i", 0.2575, 0.6226, 0.9667], ["Br", "2i", 0.3649, 0.0429, 0.7644]], "relaxed_in": "r²SCAN+rVV10", "starting_structure": "a calculated one from the Alexandria database"}, "ground_state": {"method": "r²SCAN+rVV10", "program": "dft", "energy_above_hull_meV_per_atom": 55, "magnetic_order": "none"}, "notes_on_the_results": {"notes": ["By Löwdin's projections, Br1's p orbital along the axis of Vzz holds 1.54 electrons, and the two across it 1.88 each on average; Br2's p orbital along the axis of Vzz holds 1.59 electrons, and the two across it 1.88 each on average; Br3's p orbital along the axis of Vzz holds 1.54 electrons, and the two across it 1.87 each on average. These counts move charge from anions to cations, so they compare only between sites with like neighbours, and to about 0.03 electron. In our tests such counts followed large changes of a gradient, but not always those of about 10%.", "Where the asymmetry is near 1, Vzz's sign and axis say little."]}, "run_times": {"this_property": ["r²SCAN+rVV10 single point with electric field gradients (12 atoms, 112 k-points): 17 s on 16 vCPUs (Intel Xeon).", "r²SCAN+rVV10 single point (12 atoms, 112 k-points): 10 s on 16 vCPUs (AMD EPYC).", "Together these used 7.2 vCPU-minutes."]}}